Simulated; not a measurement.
{"formula": "Sc3Ni6Al2", "space_group": "Im-3m", "property": "electron–phonon coupling and superconductivity", "method": {"name": "Harmonic phonons and their coupling to the electrons by linear response in r²SCAN, without spin–orbit coupling, and then the isotropic Eliashberg equations, with an assumed μ* of 0.13, the conventional value (arXiv:cond-mat/9604124), which we take at the phonons' root mean square energy", "program": "dft", "known_error": "In our tests on 39 superconductors it gave 0.3 to 5.5 times the measured transition temperature, and typically 1.3 times, on 20 its λ was typically 1.5 times the value inferred from experiment, and a few metals that hardly superconduct, or don't, got transitions of up to 12 K."}, "notes": ["The mesh of phonons stands for a supercell 15 Å wide. The electrons' smearing of 0.4 eV, with which the phonons were calculated, can hide a weak charge-density wave. For the sums over the Fermi surface, the phonons and their coupling were interpolated onto a much denser mesh.", "A transition temperature of zero means that none was found down to 0.1 K."], "values": {"electron_phonon_coupling_lambda": 0.23, "lambda_by_the_element_that_moves": {"Sc": 0.07, "Ni": 0.13, "Al": 0.03}, "three_lowest_branches_share_of_lambda_percent": 6, "most_strongly_coupled_share_of_the_zone_that_gives_half_of_lambda_percent": 48, "superconducting_temperature_K": 0.0, "superconducting_temperature_at_other_mu_star_K": {"0.10": 0, "0.16": 0}, "superconducting_temperature_anisotropic_K": 0.0, "sommerfeld_coefficient_with_phonon_enhancement_mJ_per_K2_per_mol_of_formula_units": 17, "states_of_both_spins_at_fermi_level_per_eV_per_atom": 0.53, "plasma_energy_eV": 2.3, "root_mean_square_fermi_speed_1e6_m_per_s": 0.23, "coupling_weighted_logarithmic_mean_phonon_energy_meV": 22, "coupling_weighted_root_mean_square_phonon_energy_meV": 24, "lambda_times_mean_square_phonon_energy_meV2": 130, "phonon_energy_below_which_half_of_lambda_lies_meV": 22, "highest_phonon_energy_meV": 48}, "structure": {"cell": {"a": 8.557}, "sites": [["Sc", "12e", 0.2911, 0, 0], ["Ni", "24h", 0, 0.3396, 0.3396], ["Al", "8c", 0.25, 0.25, 0.25]], "relaxed_in": "r²SCAN", "starting_structure": "a calculated one from the Alexandria database"}, "ground_state": {"method": "r²SCAN", "program": "dft", "energy_above_hull_meV_per_atom": 0, "magnetic_order": "none"}, "notes_on_the_results": {"notes": ["With an eighth of the points on the mesh for the Fermi surface, λ comes out 2% higher. The full mesh's density of states is within 3% of the converged one. The phonons' own mesh wasn't refined."]}, "run_times": {"this_property": ["r²SCAN single point, 2 runs (22 atoms): 9 s (3×3×3 k-mesh) and 29 s (7×7×7 k-mesh) on 4 vCPUs (Intel Xeon).", "r²SCAN relaxation (22 atoms, 5×5×5 k-mesh, 2 steps): 12 s on 16 vCPUs (Intel Xeon).", "r²SCAN DFPT electron–phonon coupling with its ground state, Boltzmann resistivity and Eliashberg equations (22 atoms, 4×4×4 k-mesh, 2×2×2 q-mesh, 12×12×12 fine k- and q-mesh): 29 min on 60 vCPUs (Intel Xeon).", "Together these used 29 vCPU-hours."]}}